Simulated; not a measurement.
{"formula": "Ca4GaN", "space_group": "Cmcm", "property": "orbital make-up of the electronic states", "method": {"name": "r²SCAN+rVV10, with Löwdin's projections of the states", "program": "our DFT code", "known_error": "In our tests on 61 crystals, our DFT code and VASP agreed within 0.05 eV on a centre and 1 point on a share nine times in ten, but another choice of orbitals often changes a share by 10 to 60% of itself, and typically moves a centre by 0.1 eV, or by 0.3 for an early metal's d and 0.7 for a metal's p."}, "notes": ["Our DFT code projects the states on free atoms' orbitals, made orthogonal by Löwdin's method, and our own script averages over energy, so counts and shares are approximate.", "A shell's centre is the mean energy of the middle 80% of its filled states, over all its element's atoms, and its marks are the means around their 10% and 90% points. Its count includes its share of the bonds, so a formally empty shell has one too.", "What a shell has below the lowest energy that is counted, as in the 2s bands of N, O and F, is left out, so its count can be short.", "Energies are from the Fermi level, and states are counted down to −12 eV, or −17 for Ga 4s. A shell may have gaps between its marks, so its centre is a mean and needn't be a level. Weight in a distant band can pull a mark far out, and the centre too.", "Densities of states are of both spins, and are converged to about 5%, except beside narrow peaks and in dips. Those at the Fermi level are averaged over about 0.1 eV, so beside a steep edge they take in its tail.", "The rest of the states lies in shells that aren't named, such as most elements' outer s, or in no orbital, as between the atoms. Most metals' empty p shells aren't projected on, so their neighbours' counts and shares take in part of that weight.", "The empty d shell of Ca is projected on for the shares, and not for the counts.", "The d shell of Ca is wide enough to take in part of the neighbours' states, so its weight at the Fermi level can be too high.", "The remaining notes are on the crystal's structure and ground state.", "r²SCAN+rVV10 can give a metal moments that are too large, or that the real one lacks, and can choose the wrong order."], "caution": "The crystal's structure or ground state is in some doubt; see the notes after the results.", "values": {"filled_shells": {"Ga 4s": {"electrons_per_atom": 1.6, "centre_eV": -5.55, "lower_mark_eV": -5.9, "upper_mark_eV": -3.8}, "Ga 4p": {"electrons_per_atom": 3.6, "centre_eV": -0.83, "lower_mark_eV": -2.1, "upper_mark_eV": -0.2}, "N 2p": {"electrons_per_atom": 4.9, "centre_eV": -2.37, "lower_mark_eV": -3.0, "upper_mark_eV": -1.3}}, "states_at_the_fermi_level_per_eV_per_atom": 0.4, "mean_states_per_eV_per_atom_in_ranges_from_the_fermi_level": {"−1.5 to 0 eV": 0.58, "−0.3 to 0 eV": 0.43, "0 to 0.3 eV": 0.33, "0 to 1.5 eV": 0.3}, "shares_at_the_fermi_level_percent": {"Ca 3d": 52, "Ga 4p": 37, "N 2p": 1, "the rest": 9}, "states_at_the_fermi_level_per_eV_per_atom_of_its_element": {"Ca 3d": 0.32, "Ga 4s": 0.011, "Ga 4p": 0.88, "N 2p": 0.033}}, "structure": {"cell": {"a": 4.869, "b": 18.105, "c": 6.933}, "sites": [["Ca", "4a", 0, 0, 0], ["Ca", "4c", 0, 0.4149, 0.25], ["Ca", "8f", 0, 0.1788, 0.5033], ["Ga", "4c", 0, 0.6101, 0.25], ["N", "4c", 0, 0.9065, 0.25]], "relaxed_in": "r²SCAN+rVV10", "starting_structure": "a calculated one from the Alexandria database"}, "ground_state": {"method": "r²SCAN+rVV10", "program": "our DFT code", "energy_above_hull_meV_per_atom": 31, "magnetic_order": "ferromagnetic", "kind_of_order_is_decided_in_this_method": false}, "notes_on_the_results": {"notes": ["Within 1.5 eV of the Fermi level the density of states, per eV and atom and averaged over about 0.1 eV, is highest (0.86) at −0.45 eV. It stays above half of that from −1.03 to −0.12 eV. Within 1.5 eV of the Fermi level it is lowest (0.16) at +1.20 eV.", "The remaining notes are on the crystal's structure and ground state.", "The magnetic order is undecided, since no order with opposed spins was tried."]}, "run_times": {"this_property": ["Our DFT code, r²SCAN+rVV10 single point with density of states, 2 runs (12 atoms, 320 k-points, 1,960-point k-mesh for the density of states, spin-polarised): 2.6 to 2.7 min each on 16 vCPUs (AMD EPYC).", "Of these, the runs added for the analysis of the shells (methods run: r²SCAN+rVV10) used 42 vCPU-minutes.", "Of these, the runs added for the analysis of the Fermi level (methods run: r²SCAN+rVV10) used 43 vCPU-minutes.", "A calculation may also rest on runs that weren't added for it."]}}